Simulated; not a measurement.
{"formula": "YMnFeB2", "space_group": "I-4m2", "property": "Bader charges", "method": {"name": "r²SCAN, with Bader's analysis of the density", "program": "our DFT code", "known_error": "In our tests on over 100 crystals, our DFT code's and VASP's mean charges of an element differed by 0.01 e in the median, and by about 0.3 e at most, in perchlorates, where our DFT code's match a calculation with all the electrons."}, "notes": ["A Bader charge is not an oxidation state: in a salt it's usually smaller, and in an alloy it also counts how the atoms share the space.", "Our own script averages the atoms' charges, and gives any maximum of the density on a bond between two like atoms of a non-metal or metalloid to those atoms.", "Electrons between the atoms, as in an electride, count as an atom's unless the density has a maximum there.", "The remaining notes are on the crystal's structure and ground state.", "r²SCAN puts the magnetic metals Cr, Fe and Co too low in energy beside many of their compounds, so one that has been made can seem unstable, most of all where that element is among its competing phases.", "r²SCAN can give a metal moments that are too large, or that the real one lacks, and can choose the wrong order."], "caution": "The crystal's structure or ground state is in some doubt; see the notes after the results.", "structure": {"cell": {"a": 3.517, "c": 9.968}, "sites": [["Y", "2a", 0, 0, 0], ["Mn", "2c", 0, 0.5, 0.25], ["Fe", "2d", 0, 0.5, 0.75], ["B", "4e", 0, 0, 0.3631]], "relaxed_in": "r²SCAN", "starting_structure": "a calculated one from the Alexandria database"}, "values": {"mean_charges_e": {"Y": 1.77, "Mn": 0.39, "Fe": 0.09, "B": -1.13}, "mean_basin_volumes_Å3": {"Y": 13.8, "Mn": 10.8, "Fe": 11.4, "B": 12.8}}, "ground_state": {"method": "r²SCAN", "program": "our DFT code", "energy_above_hull_meV_per_atom": 58, "magnetic_order": "antiferromagnetic", "kind_of_order_is_decided_in_this_method": false}, "notes_on_the_results": {"notes": ["The remaining notes are on the crystal's structure and ground state.", "The magnetic order is undecided, since the lowest states are too close to rank with confidence."]}, "run_times": {"this_property": ["Our DFT code, r²SCAN single point with Bader charges (10 atoms, 784 k-points, spin-polarised): 54 s on 16 vCPUs (AMD EPYC)."]}}